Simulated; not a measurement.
{"formula": "SrFe2As2", "space_group": "I4/mmm", "property": "a calculation that gave no result", "of": "the optical frequencies, with the atoms that move in each", "method": {"name": "lattice dynamics at Γ, starting from the crystal as relaxed in PBE0", "program": "our DFT code", "in_general": "The harmonic frequencies at the zone centre of the primitive cell are calculated in the ground state's own method and magnetic order, for a metal or an insulator. They leave out the longitudinal shift, anharmonicity and the rest of the zone, so they can't show that a crystal is stable. Against 15 or more crystals' measurements, r²SCAN's and HSE06's highest frequency was typically 2 or 3% off, more if soft. Our DFT code gives the force constants, or VASP the forces on displaced atoms, from which our own scripts take them. The scripts impose the crystal's symmetry and the acoustic sum rule, and find the modes."}, "notes": ["Its times may leave out other runs that it had begun."], "structure": {"cell": {"a": 3.991, "c": 13.016}, "sites": [["Sr", "2a", 0, 0, 0], ["Fe", "4d", 0, 0.5, 0.25], ["As", "4e", 0, 0, 0.3635]], "relaxed_in": "PBE0", "starting_structure": "a measured one from the Crystallography Open Database"}, "notes_on_the_results": {"notes": ["The electrons, or their response, did not reach self-consistency."]}, "run_times": {"this_calculation": ["Our DFT code, PBE0 DFPT Γ-point phonons with their ground state, stopped by an error, 2 runs (10 atoms, 3×3×3 k-mesh, spin-polarised): 1.8 to 2.4 min each on 32 vCPUs (AMD EPYC)."]}}